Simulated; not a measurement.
{"subject": "Segregation of Ni in place of Al to the (211) twin boundary of CuAl2 (θ phase)", "series": ["Guests in place of Al at the (211) twin boundary of CuAl2 (θ phase), in which the guest changes", "Ni in place of Al at the grain boundaries of CuAl2 (θ phase), in which the boundary changes"], "method": "Plane-wave PAW r²SCAN, at a cutoff of 480 eV, with no spin–orbit coupling, zero-point energy or entropy. The periodic cell has 144 sites and one guest for every 0.74 nm² of the boundary, 8.4 Å from its images. Its size is fixed, and its second boundary, whose atoms are held, is 14.1 Å away. The learned potential PET-MAD proposed forms at the boundary from 71 starts. r²SCAN relaxed 12 of those forms, mostly the likeliest to be lowest. The perfect crystal, in a cell of 96 sites, was searched likewise. Throughout, the perfect crystal included, the guest replaces one Al atom. It may prefer another sort of site, which isn't compared here. A guest beside a vacancy wasn't tried, and a large one may lie lower there. Relaxations ran to 0.015 eV/Å, looser than the program's default, on 5 k-points with a Gaussian smearing of 0.25 eV. Each energy is a single point on 27 k-points, at a smearing of 0.15 eV, with a search for lower electronic states, extrapolated to no smearing. In those the program solves a few k-points and interpolates to the rest, which isn't its default, and the search's trials take a coarser mesh. The other cells' meshes are about as dense. The other methods are such single points on r²SCAN's lowest structures, scaled to their own volume of CuAl2: PBEsol (360 eV, lengths × 1.0011) and RPBE (360 eV, lengths × 1.0199). Neighbours are an element's atoms up to 1.25 times as far as its nearest. A Bader charge is left out where the program warned that the basins are ill-defined. A segregation energy is a form's energy less that of the guest's lowest form in the perfect crystal, so a negative one means that the boundary binds it. Whether the guest would dissolve or precipitate isn't tested.", "known_errors": "In our tests on 6 cases in conducting compounds, twice the area moved the lowest segregation energy by 0.03 eV on average (3% of the mean size, and at most 0.05 eV), and the change in the work of separation by 0.02 eV on average (2% of the mean size, and at most 0.03 eV). Harder searches on other potentials found a form over 0.05 eV lower, in the bulk or at the boundary, in 1 of 20 random cases, and on the faces in 1 of 20. The wider cells were of NiAl, RuAl and TiN, the searches were in those, ZrN and TaN, and neither had a silicide or an antisite.", "lab_check": "Too few measurements could be compared to pass or fail our segregation energies in conducting compounds. Against the only one, a loosely measured free energy in NiAl, r²SCAN bound the guest too strongly, by 438% of the measured size.", "clean_boundary": {"method": "r²SCAN", "crystal": "θ phase", "disorientation_deg": 68.16, "energy_J_m2": 0.283, "excess_volume_A": -0.0, "work_of_separation_J_m2": 2.2, "roomiest_hole_radius_A": 2.11, "roomiest_hole_radius_in_the_bulk_A": 1.85, "repeat_in_coincidence_cells": 1, "found_by": "A search of 873 trials on interatomic potentials, ranked by the learned PET-MAD, varied the grains' slide, the boundary's number of atoms and its repeat, at the crystal's composition. r²SCAN relaxed the lowest candidates, and this is the lowest of those that ended soundly, or the simplest that ties with it."}, "in_the_perfect_crystal": [{"form": "in place of Al", "r²SCAN": {"site_without_the_guest": {"neighbours": "4 Cu at a mean 2.56 Å and 11 Al at a mean 3.04 Å", "Voronoi_volume_A3": 15.6}, "guest_to_neighbours_A": {"Al": [2.5, 2.65, 2.66, 3.02, 3.02, 3.02, 3.03], "Cu": [2.59, 2.59, 2.59, 2.6]}, "guest_Voronoi_volume_A3": 14.6, "largest_move_of_the_host_A": 0.21, "guest_Bader_charge_e": -0.67}}], "at_the_boundary": [{"form": "in place of Al, 1.0 Å from the plane (the tightest site)", "such_places_per_nm2": 2.71, "r²SCAN": {"site_without_the_guest": {"neighbours": "3 Cu at a mean 2.49 Å and 10 Al at a mean 2.94 Å", "Voronoi_volume_A3": 15.2}, "guest_to_neighbours_A": {"Al": [2.47, 2.53, 2.56, 2.6, 2.72, 2.8, 2.87, 3.05], "Cu": [2.48, 2.53, 2.59]}, "guest_Voronoi_volume_A3": 13.6, "largest_move_of_the_host_A": 0.24, "segregation_energy_eV": -0.76}}, {"form": "in place of Al, 0.7 Å from the plane", "such_places_per_nm2": 2.71, "r²SCAN": {"site_without_the_guest": {"neighbours": "4 Cu at a mean 2.59 Å and 9 Al at a mean 2.95 Å", "Voronoi_volume_A3": 15.4}, "guest_off_that_site_A": 0.4, "guest_to_neighbours_A": {"Al": [2.43, 2.48, 2.54, 2.59, 2.73, 2.85], "Cu": [2.51, 2.72, 2.94, 3.01]}, "guest_Voronoi_volume_A3": 14.0, "largest_move_of_the_host_A": 0.36, "guest_Bader_charge_e": -1.52, "segregation_energy_eV": -0.74}}, {"form": "in place of Al, 0.6 Å from the plane", "such_places_per_nm2": 2.71, "r²SCAN": {"site_without_the_guest": {"neighbours": "5 Cu at a mean 2.59 Å and 9 Al at a mean 3.00 Å", "Voronoi_volume_A3": 15.3}, "guest_off_that_site_A": 0.89, "guest_to_neighbours_A": {"Al": [2.42, 2.45, 2.53, 2.54, 2.66, 2.88], "Cu": [2.65, 2.69, 2.76, 2.94, 3.08, 3.11]}, "guest_Voronoi_volume_A3": 14.5, "largest_move_of_the_host_A": 0.24, "guest_Bader_charge_e": -1.5, "segregation_energy_eV": -0.69}}, {"form": "in place of Al, 0.9 Å from the plane", "such_places_per_nm2": 2.71, "r²SCAN": {"site_without_the_guest": {"neighbours": "4 Cu at a mean 2.52 Å and 10 Al at a mean 3.02 Å", "Voronoi_volume_A3": 15.5}, "guest_off_that_site_A": 0.99, "guest_to_neighbours_A": {"Al": [2.34, 2.43, 2.53, 2.59, 2.64, 2.77], "Cu": [2.56, 2.74, 2.86]}, "guest_Voronoi_volume_A3": 14.2, "largest_move_of_the_host_A": 0.53, "guest_Bader_charge_e": -1.82, "segregation_energy_eV": -0.62}}, {"form": "in place of Al, 1.5 Å from the plane", "such_places_per_nm2": 2.71, "r²SCAN": {"site_without_the_guest": {"neighbours": "4 Cu at a mean 2.63 Å and 10 Al at a mean 2.96 Å", "Voronoi_volume_A3": 15.4}, "guest_off_that_site_A": 0.5, "guest_to_neighbours_A": {"Al": [2.43, 2.47, 2.55, 2.56, 2.59, 2.98], "Cu": [2.54, 2.57, 2.81, 2.9]}, "guest_Voronoi_volume_A3": 13.8, "largest_move_of_the_host_A": 0.44, "segregation_energy_eV": -0.55}}, {"form": "in place of Al, 0.7 Å from the plane", "such_places_per_nm2": 2.71, "r²SCAN": {"site_without_the_guest": {"neighbours": "3 Cu at a mean 2.50 Å and 10 Al at a mean 3.01 Å", "Voronoi_volume_A3": 16.0}, "guest_off_that_site_A": 0.74, "guest_to_neighbours_A": {"Al": [2.33, 2.44, 2.53, 2.58, 2.61], "Cu": [2.48, 2.65, 2.68]}, "guest_Voronoi_volume_A3": 13.8, "largest_move_of_the_host_A": 0.45, "guest_Bader_charge_e": -1.76, "segregation_energy_eV": -0.41}}, {"form": "in place of Al, 1.4 Å from the plane (the roomiest site)", "such_places_per_nm2": 2.71, "r²SCAN": {"site_without_the_guest": {"neighbours": "3 Cu at a mean 2.57 Å and 10 Al at a mean 3.00 Å", "Voronoi_volume_A3": 16.5}, "guest_to_neighbours_A": {"Al": [2.5, 2.66, 2.66, 2.7, 2.72, 2.8, 2.92, 3.06], "Cu": [2.65, 2.69, 2.72]}, "guest_Voronoi_volume_A3": 15.0, "largest_move_of_the_host_A": 0.3, "guest_Bader_charge_e": -1.04, "segregation_energy_eV": -0.3}}], "lowest_form": {"segregation_energy_eV": {"r²SCAN": -0.76, "PBEsol": -0.78, "RPBE": -0.71}, "agreement": "The methods agree on the sign. In r²SCAN, PBEsol and RPBE the boundary binds the guest. They span 0.07 eV, or 9% of the largest."}, "cohesion": {"method": "The cell is parted at the weakest cut that was found for the clean boundary (others may be as weak) by 13 Å of vacuum, with a dipole correction, and relaxed. The change in the work of separation is the guest's energy on the faces less that in its lowest form at the boundary (Rice and Wang's measure), so a positive one strengthens it and a negative one embrittles it. This is ideal brittle parting, with no plasticity, and it matters only as far as the guest gathers there. r²SCAN relaxed 5 of the potential's forms on the faces.", "lab_check": "Too few measurements could be compared to pass or fail our changes to cohesion in conducting compounds. r²SCAN had the right sign for 0 of 2 guests that mechanical tests find to strengthen NiAl's boundaries, or for 2 of 2 with the guest left where the cut finds it. No other compound was checked.", "with_the_guest_in_its_lowest_form_on_or_just_under_either_face": {"form": "in place of Al, 1.1 Å beneath the outermost plane of a face that ends in Al and Cu, though open to the vacuum", "r²SCAN": {"site_without_the_guest": {"neighbours": "2 Cu at a mean 2.51 Å and 6 Al at a mean 2.84 Å"}, "guest_off_that_site_A": 0.87, "guest_to_neighbours_A": {"Al": [2.36, 2.38, 2.41, 2.59, 2.62, 2.69], "Cu": [2.52, 2.71, 2.85]}, "largest_move_of_the_host_A": 0.48, "change_in_work_function_eV": 0.09, "segregation_energy_eV": -0.76}, "change_in_work_of_separation_eV_per_guest": {"r²SCAN": 0.0, "PBEsol": 0.08, "RPBE": -0.06}, "at_this_coverage": {"r²SCAN": {"J_m2": 0.0, "percent_of_the_clean_work": 0.0}}, "agreement": "The methods disagree on the sign. In RPBE it lowers the work of separation of the boundary. In PBEsol it raises the work of separation of the boundary. In r²SCAN the value is within 0.05 eV of zero. They span 0.14 eV, or 175% of the largest."}, "with_the_guest_left_where_that_cut_finds_it": "the same form"}, "structure": {"about": "The lowest form at the boundary, relaxed in r²SCAN, in Å, from the guest outwards. The boundary is normal to z.", "cell": [[6.84, -4.802, 0.0], [1.689, 9.603, 0.0], [0.0, 0.0, 28.107]], "atoms": "Ni 0.00 0.00 0.00; Al 1.31 1.02 -1.82; Cu 1.43 -1.42 -1.45; Al -1.62 1.24 -1.51; Cu -0.93 -0.90 2.18; Al 0.60 -2.37 0.74; Cu -2.33 0.63 0.94; Al 1.25 2.15 0.75; Al -0.91 -1.33 -2.19; Al 2.75 -0.24 0.48; Al -2.25 -1.75 0.31; Al 1.37 -0.04 2.73; Al -0.92 1.57 2.80; Al -1.63 3.02 0.45; Cu 2.97 -2.75 -0.18; Cu 0.60 -2.37 3.32; Al -0.17 3.50 -2.27; Cu 2.14 3.42 -1.33; Al 0.64 -3.78 -1.95; Al -0.09 1.13 -4.19; Cu 1.41 2.43 3.31; Cu 3.80 2.14 -0.18; Cu -2.43 0.22 -3.65; Cu -0.10 3.90 2.14; Al 1.39 -1.51 -3.95; Al -3.24 -0.55 3.09; Al -1.76 -3.21 2.78; Al 2.94 -2.68 2.34; Al -2.61 -3.46 -1.64; Al -0.86 -4.66 0.13; Cu 3.61 1.75 -2.60; Al -0.90 -0.83 4.71; Al 3.72 2.13 2.32; Cu 2.90 -3.05 -2.62; Cu -0.97 -1.22 -4.83; Al -3.04 4.00 -1.96; Cu 2.93 0.97 4.48; Al 2.06 -5.04 0.59; Al 2.85 0.63 -4.69; Al 2.19 3.32 -3.91; Al 0.54 -4.84 2.76; Al 0.59 1.29 5.44; Al -0.95 -3.68 -4.19; Al 2.08 -1.36 5.14; Al -2.45 2.70 -4.41; Cu -1.54 5.46 0.89; Al -2.42 4.29 3.07; Al -2.40 1.83 5.02; Al -3.33 -2.08 -4.38; Cu -0.14 3.60 -4.85; Al -0.07 3.97 4.69; Cu 2.11 -3.83 4.49; Al -0.25 -3.52 5.44; Cu -1.65 5.06 -3.71; Cu -3.25 -0.51 5.65; Cu 1.36 2.16 -6.05; Al 2.86 -5.58 -1.97; Al 2.04 -4.20 -4.67; Cu 0.51 -2.66 -6.04; Al 0.52 -0.18 -6.65; Al -3.25 -2.98 5.00; Al -2.46 0.32 -6.23; Cu -1.74 -1.98 6.82; Al 2.85 -1.79 -6.59; Cu -0.91 2.83 6.82; Al -0.99 2.47 -6.99; Cu -2.41 4.30 5.64; Al 0.60 -1.12 7.39; Al -1.83 -2.33 -6.99; Al -1.73 0.50 7.44; Al 2.95 1.05 7.04; Cu 2.86 0.69 -7.23; Al 1.23 -6.16 5.13; Cu 0.61 1.35 7.99; Al 2.11 -3.76 7.05; Al -1.62 5.15 -6.26; Al -0.33 -4.98 -6.66; Al 1.45 3.68 7.38; Cu 2.02 -4.12 -7.21; Cu -0.23 -3.45 7.99; Al -0.97 0.09 -8.89; Al -4.09 -1.62 7.79; Al 0.52 -2.57 -8.59; Al 1.37 2.24 -8.60; Al -3.25 3.18 7.78; Cu -3.32 -0.77 -8.38; Al -0.89 5.31 7.43; Cu 2.10 -0.09 9.20; Al 2.01 -6.59 -6.59; Al 2.01 -0.44 -9.34; Cu -2.48 4.03 -8.39; Al -1.73 -1.93 9.36; Al -3.33 1.70 -9.02; Al -0.89 2.87 9.36; Cu -0.99 2.55 -9.55; Cu -1.84 -2.24 -9.55; Al -0.22 0.17 10.12; Al -0.13 4.89 -8.89; Al -3.24 0.78 9.64; Al 1.23 -2.42 9.85; Al 2.07 2.38 9.85; Cu 1.26 -4.89 9.20; Al 1.17 -5.24 -9.34; Cu 0.52 1.10 -10.72; Al -1.07 -4.63 10.12; Cu -4.07 -1.54 10.35; Cu -3.23 3.26 10.34; Cu -0.33 -3.70 -10.71; Al -0.29 -1.23 -11.28; Al -2.40 5.58 9.64; Al -2.48 6.51 -9.02; Al -3.34 -0.74 -10.94; Cu -1.70 1.70 11.41; Al 2.87 1.96 -11.25; Al 2.03 -2.84 -11.25; Al 0.56 3.58 -11.28; Al -1.83 1.41 -11.69; Al -2.49 4.06 -10.95; Al 2.14 0.03 11.79; Cu 2.04 -0.35 -11.90; Cu -2.55 -3.10 11.41; Al -2.58 -0.55 12.07; Al -0.31 -2.36 12.13; Al 0.53 2.44 12.13; Al -2.68 -3.39 -11.69; Cu -0.20 0.07 12.69; Al 1.29 -4.77 11.79; Al -1.74 4.25 12.07; Al 2.89 -2.62 12.42; Cu 1.19 -5.15 -11.90; Al 3.73 2.19 12.42; Al 0.51 1.24 -13.26; Cu 0.64 4.87 12.69; Al -1.76 -1.01 -13.47; Cu 3.50 -1.89 -13.14; Al -0.34 -3.56 -13.26; Al -0.91 3.79 -13.47; Cu -1.83 1.44 13.86; Al 1.16 -1.39 -13.94; Al 3.53 0.54 -13.64; Al 2.01 3.41 -13.94; Cu -2.67 -3.36 13.86; Al 2.69 -4.26 -13.64; Cu 2.65 -6.69 -13.14"}, "run_times": ["relaxations with the learned potential PET-MAD, which propose the guest's sites, 3 runs (96 to 144 atoms): 108 to 236 s each on 16 vCPUs (AMD EPYC, Intel Xeon).", "r²SCAN relaxation, 25 runs (96 to 144 atoms): 92 to 1,982 s each on 8 vCPUs (AMD EPYC, AMD EPYC 9755, Intel Xeon).", "r²SCAN single point, with a search for lower electronic states, in the DFT code (96 atoms): 450 s on 8 vCPUs (AMD EPYC).", "r²SCAN single point, with a search for lower electronic states, in the DFT code, 10 runs (96 to 144 atoms): 177 to 912 s each on 16 vCPUs (AMD EPYC, AMD EPYC 9755, Intel Xeon).", "PBEsol stresses of the perfect crystal, for its lattice, in the DFT code (6 atoms): 51 s on 16 vCPUs (AMD EPYC).", "PBEsol single point, with a search for lower electronic states, in the DFT code, 2 runs (96 atoms): 183 to 396 s each on 8 vCPUs (AMD EPYC, Intel Xeon).", "RPBE stresses of the perfect crystal, for its lattice, in the DFT code (6 atoms): 49 s on 16 vCPUs (AMD EPYC).", "RPBE single point, with a search for lower electronic states, in the DFT code, 2 runs (96 atoms): 182 to 271 s each on 8 vCPUs (AMD EPYC, Intel Xeon).", "PBEsol single point, with a search for lower electronic states, in the DFT code, 3 runs (144 atoms): 188 to 919 s each on 16 vCPUs (AMD EPYC, Intel Xeon).", "RPBE single point, with a search for lower electronic states, in the DFT code, 3 runs (144 atoms): 192 to 431 s each on 16 vCPUs (AMD EPYC, Intel Xeon).", "r²SCAN relaxation, 5 runs (144 atoms): 209 to 637 s each on 16 vCPUs (AMD EPYC, Intel Xeon).", "r²SCAN single point, with a search for lower electronic states, in the DFT code, 2 runs (144 atoms): 39 to 46 s each on one H100.", "PBEsol single point, with a search for lower electronic states, in the DFT code (144 atoms): 26 s on one H100.", "RPBE single point, with a search for lower electronic states, in the DFT code (144 atoms): 26 s on one H100."]}